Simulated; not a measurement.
{"formula": "La2Pt3AgAs4", "space_group": "P-4m2", "property": "Bader charges", "method": {"name": "r²SCAN, with Bader's analysis of the density", "program": "our DFT code", "known_error": "In our tests on over 100 crystals, our DFT code's and VASP's mean charges of an element differed by 0.01 e in the median, and by about 0.3 e at most, in perchlorates, where our DFT code's match a calculation with all the electrons."}, "notes": ["Sites are numbered by element in the order of the structure's list, and are given only where an element's atoms differ by 0.05 e or more.", "A Bader charge is not an oxidation state: in a salt it's usually smaller, and in an alloy it also counts how the atoms share the space.", "Our own script averages the atoms' charges, and gives any maximum of the density on a bond between two like atoms of a non-metal or metalloid to those atoms.", "Electrons between the atoms, as in an electride, count as an atom's unless the density has a maximum there.", "The values leave out spin–orbit coupling."], "structure": {"cell": {"a": 4.516, "c": 9.903}, "sites": [["La", "2g", 0, 0.5, 0.2537], ["Pt", "1a", 0, 0, 0], ["Pt", "2g", 0, 0.5, 0.6121], ["Ag", "1b", 0.5, 0.5, 0], ["As", "1c", 0.5, 0.5, 0.5], ["As", "1d", 0, 0, 0.5], ["As", "2g", 0, 0.5, 0.8634]], "relaxed_in": "r²SCAN", "starting_structure": "a calculated one from the Alexandria database"}, "values": {"mean_charges_e": {"La": 1.68, "Pt": -0.81, "Ag": -0.03, "As": -0.23}, "charges_of_unlike_sites_e": {"As1": -0.07, "As2": -0.07, "As3": -0.38}, "mean_basin_volumes_Å3": {"La": 21.7, "Pt": 22.0, "Ag": 18.1, "As": 18.6}}, "ground_state": {"method": "r²SCAN", "program": "our DFT code", "energy_above_hull_meV_per_atom": 110, "magnetic_order": "none"}, "run_times": {"this_property": ["Our DFT code, r²SCAN single point with Bader charges (10 atoms, 432 k-points): 77 s on 4 vCPUs (Intel Xeon)."]}}